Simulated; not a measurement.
{"subject": "Diffusion of Ag in place of Si, with one Si vacancy, along the Σ11 (113)[1-10] symmetric tilt boundary of CoSi2 (fluorite)", "series": ["Vacancies, alone or with a guest, diffusing along the Σ11 (113)[1-10] symmetric tilt boundary of CoSi2 (fluorite), in which the moving element changes", "Diffusion of Ag in place of Si, with one Si vacancy, along grain boundaries of CoSi2 (fluorite), in which the boundary changes"], "method": "Plane-wave PAW r²SCAN, at a cutoff of 510 eV, with no spin–orbit coupling, zero-point energy, tunnelling or entropy. The periodic cell has 180 sites and one defect, 8.4 Å from its images. Its size is fixed, as are the atoms at its second boundary, 12.1 Å away. The perfect crystal's cell has 96 sites, and meshes that are about as dense. A learned potential proposed the defect's forms and the hops between them, some of several atoms at once, within about 4.5 Å of the boundary. An optimiser of ours then relaxed on r²SCAN's forces the forms that might be lowest, and the forms and saddles of the lowest routes, aiming at 0.03 eV/Å, on 4 k-points and with a Gaussian smearing of 0.25 eV. Those runs had no spin. It passed by those of the host's hops that the potential, corrected by the case's DFT results, put about 0.3 eV or more under their route's top. Hops in which atoms pass from site to site in a ring round the cell, or that take an antisite about half its width from the rest of the defect, were left out. Each relaxed hop was traced from end to end, in steps that move no atom by more than about 1 Å, so a short one may have no points but its ends and its top. No frequencies were calculated. Each energy is a single point on 25 k-points, with a search for lower electronic states, extrapolated from a smearing of 0.15 eV. There the program solves a few k-points and interpolates to the rest, and the search's trials take a coarser mesh. The other methods are such single points on r²SCAN's deciding structures, on 25 k-points, scaled to their own volume of CoSi2: PBEsol (390 eV, lengths × 0.9993) and RPBE (390 eV, lengths × 1.0144). Lengths, charges and moments are r²SCAN's. A route is a chain of hops that carries Ag on without end, at least partly along the named direction, and its migration barrier is its highest point over that defect's lowest form. A guest and its vacancy or extra atom travel together, within about half the cell's width, so routes on which they part are left out. The perfect crystal's search was also given the hops of a route that a separate search of ours had found. Of the host's atoms only Si was sent from site to site, so forms and routes with antisites weren't sought, though any that turned up count. They could raise or lower the barrier. Each migration barrier counts from the lowest state in its own cell, so where the boundary binds the mover it can have a higher one than the crystal and still carry more.", "known_errors": "In random cases without a gap, a second search, twice as hard and on another potential, changed the easiest direction's value by 0.03 eV on average (2% of the mean value), and by over 0.1 eV in 4 of 32, and the other direction's by 0.02 eV on average (1% of the mean value), and by over 0.1 eV in 3 of 32. In tests, mostly of metals' grain boundaries, a new search in a cell of about twice the area changed the easiest direction's value by 0.15 eV on average (8% of the mean value), and by over 0.1 eV in 7 of 12, and the other direction's by 0.13 eV on average (6% of the mean value), and by over 0.1 eV in 3 of 11. One ordered boundary or interface at 0 K isn't a real one, which is more disordered and has many routes. ", "lab_check": "Too few measurements could be compared to pass or fail our migration barriers in conducting compounds. The mean error of r²SCAN was 1.56 eV for 3 loosely measured activation energies of guests in films of TiN (205% of their size, with all of ours too high). Such measurements disagree widely, and a film may have open gaps between its grains.", "clean_boundary": {"method": "r²SCAN", "crystal": "fluorite", "sigma": 11, "disorientation_deg": 50.48, "energy_J_m2": 1.024, "excess_volume_A": 0.06, "roomiest_hole_radius_A": 2.29, "roomiest_hole_radius_in_the_bulk_A": 2.3, "repeat_in_coincidence_cells": 2, "found_by": "A search of 2,272 trials on interatomic potentials, ranked by the learned PET-MAD, varied the grains' slide, the boundary's number of atoms and its repeat, at the crystal's composition. r²SCAN relaxed the lowest candidates, and this is the lowest of those that ended soundly, or the simplest that ties with it."}, "doubts": ["At the boundary a lone Si vacancy's lowest form has antisites in r²SCAN. Those weren't sought systematically beside the guest, so the pair may be only metastable, and its values don't compare with that vacancy's."], "in_the_perfect_crystal": [{"defect": "Ag in place of Si, with one Si vacancy", "searched": {"PET-MAD": {"starts": 109, "forms": 22, "paths": 46}, "r²SCAN": {"forms": 13, "paths": 11, "further_tops_looked_at": 1}}, "forms": [{"form": "A", "Ag": {"neighbours_A": {"Co": [2.57], "Si": [2.58, 2.59, 2.73, 2.73]}, "next_atom_beyond_those_A": 3.02, "Voronoi_volume_A3": 18.3, "from_the_nearest_Si_site_A": 1.34, "Bader_charge_e": -0.07}, "emptiest_Si_site_before_it_was_emptied": {"neighbours_A": {"Co": [2.3, 2.3, 2.3, 2.3], "Si": [2.66, 2.66, 2.66, 2.66, 2.66, 2.66]}, "next_atom_beyond_those_A": 3.76, "Voronoi_volume_A3": 13.5}, "nearest_atom_to_that_site_now_A": 1.68, "Ag_to_that_A": 1.68, "host_atoms_well_off_their_sites": 1, "over_the_lowest_form_eV": {"r²SCAN": 0.0}}, {"form": "B", "Ag": {"neighbours_A": {"Si": [2.49, 2.49, 2.5], "Co": [2.57, 2.57, 2.57]}, "next_atom_beyond_those_A": 2.99, "Voronoi_volume_A3": 16.6, "from_the_nearest_Si_site_A": 0.52, "Bader_charge_e": -0.21}, "emptiest_Si_site_before_it_was_emptied": {"neighbours_A": {"Co": [2.3, 2.3, 2.3, 2.3], "Si": [2.66, 2.66, 2.66, 2.66, 2.66, 2.66]}, "next_atom_beyond_those_A": 3.76, "Voronoi_volume_A3": 13.5}, "nearest_atom_to_that_site_now_A": 2.12, "Ag_to_that_A": 4.09, "host_atoms_well_off_their_sites": 1, "over_the_lowest_form_eV": {"r²SCAN": 0.61}}, {"form": "C", "Ag": {"neighbours_A": {"Si": [2.49, 2.49, 2.53], "Co": [2.57, 2.57, 2.61]}, "next_atom_beyond_those_A": 3.04, "Voronoi_volume_A3": 17.5, "from_the_nearest_Si_site_A": 0.62, "Bader_charge_e": -0.19}, "emptiest_Si_site_before_it_was_emptied": {"neighbours_A": {"Co": [2.3, 2.3, 2.3, 2.3], "Si": [2.66, 2.66, 2.66, 2.66, 2.66, 2.66]}, "next_atom_beyond_those_A": 3.76, "Voronoi_volume_A3": 13.5}, "nearest_atom_to_that_site_now_A": 2.16, "Ag_to_that_A": 3.24, "host_atoms_well_off_their_sites": 1, "over_the_lowest_form_eV": {"r²SCAN": 0.89}}], "main_hops": [{"hop": 1, "between_forms": ["C", "C"], "atoms_that_move_A": [["Ag", 2.69]], "Ag_at_the_top": {"neighbours_A": {"Si": [2.39, 2.39, 2.71, 2.71, 2.72, 2.74], "Co": [2.86]}, "next_atom_beyond_those_A": 3.37, "Voronoi_volume_A3": 18.6, "Bader_charge_e": -0.33}, "top_over_its_two_ends_eV": {"r²SCAN": [0.44, 0.44]}, "top_over_the_lowest_form_eV": {"r²SCAN": 1.33}}, {"hop": 2, "between_forms": ["B", "C"], "atoms_that_move_A": [["Si", 2.71]], "Si_at_the_top": {"neighbours_A": {"Co": [2.31], "Si": [2.6, 2.6, 2.64, 2.64]}, "next_atom_beyond_those_A": 2.92, "Voronoi_volume_A3": 16.8, "Bader_charge_e": 0.15}, "top_over_its_two_ends_eV": {"r²SCAN": [1.18, 0.9]}, "top_over_the_lowest_form_eV": {"r²SCAN": 1.79}}], "lowest_route_in_any_direction": {"hops_in_a_repeat": 9, "repeat_A": 3.76, "highest_hop": 2, "migration_barrier_eV": {"r²SCAN": 1.79, "PBEsol": 1.51, "RPBE": 1.49}}}], "at_the_boundary": [{"defect": "Ag in place of Si, with one Si vacancy", "searched": {"PET-MAD": {"starts": 700, "forms": 291, "paths": 407}, "r²SCAN": {"forms": 33, "paths": 26, "further_tops_looked_at": 7}}, "forms": [{"form": "A", "Ag": {"height_A": 0.02, "neighbours_A": {"Si": [2.51, 2.53, 2.77, 2.84, 2.89, 2.9], "Co": [2.57, 2.7, 2.75, 2.76, 2.81, 2.81]}, "next_atom_beyond_those_A": 3.46, "Voronoi_volume_A3": 15.3, "from_the_nearest_Si_site_A": 1.11}, "emptiest_Si_site_before_it_was_emptied": {"height_A": 1.13, "neighbours_A": {"Co": [2.19, 2.2, 2.4], "Si": [2.27, 2.49, 2.51, 2.54, 2.72, 2.73]}, "next_atom_beyond_those_A": 3.45, "Voronoi_volume_A3": 12.7}, "nearest_atom_to_that_site_now_A": 1.17, "Ag_to_that_A": 1.17, "over_the_lowest_form_eV": {"r²SCAN": 0.0}}, {"form": "B", "Ag": {"height_A": 0.16, "neighbours_A": {"Si": [2.44, 2.65, 2.74, 2.83, 2.93, 2.94], "Co": [2.59, 2.59, 2.65, 2.73]}, "next_atom_beyond_those_A": 3.44, "Voronoi_volume_A3": 16.9, "from_the_nearest_Si_site_A": 0.37, "moment_muB": -0.0}, "emptiest_Si_site_before_it_was_emptied": {"height_A": 2.29, "neighbours_A": {"Co": [2.28, 2.29, 2.3, 2.64], "Si": [2.57, 2.6, 2.6, 2.68, 2.74, 2.75]}, "next_atom_beyond_those_A": 3.49, "Voronoi_volume_A3": 13.8}, "nearest_atom_to_that_site_now_A": 2.21, "Ag_to_that_A": 4.66, "over_the_lowest_form_eV": {"r²SCAN": 1.91}}, {"form": "C", "Ag": {"height_A": 0.11, "neighbours_A": {"Si": [2.5, 2.62, 2.72, 2.75, 2.97, 3.08], "Co": [2.59, 2.59, 2.6, 2.7]}, "next_atom_beyond_those_A": 3.46, "Voronoi_volume_A3": 16.9, "from_the_nearest_Si_site_A": 0.42, "moment_muB": 0.0}, "emptiest_Si_site_before_it_was_emptied": {"height_A": 1.38, "neighbours_A": {"Co": [2.3, 2.42, 2.45, 2.46], "Si": [2.54, 2.57, 2.6, 2.63, 2.86, 2.95]}, "next_atom_beyond_those_A": 3.6, "Voronoi_volume_A3": 14.2}, "nearest_atom_to_that_site_now_A": 2.22, "Ag_to_that_A": 3.71, "over_the_lowest_form_eV": {"r²SCAN": 1.93}}, {"form": "D", "Ag": {"height_A": 2.01, "neighbours_A": {"Si": [2.49, 2.59, 2.8, 2.91, 2.94, 2.97], "Co": [2.5, 2.57, 2.59, 2.66]}, "next_atom_beyond_those_A": 3.66, "Voronoi_volume_A3": 16.7, "from_the_nearest_Si_site_A": 0.33}, "emptiest_Si_site_before_it_was_emptied": {"height_A": 1.49, "neighbours_A": {"Co": [2.26, 2.41, 2.42, 2.43], "Si": [2.49, 2.52, 2.6, 2.63, 2.83]}, "next_atom_beyond_those_A": 3.09, "Voronoi_volume_A3": 13.7}, "nearest_atom_to_that_site_now_A": 2.23, "Ag_to_that_A": 2.39, "over_the_lowest_form_eV": {"r²SCAN": 2.11}}, {"form": "E", "Ag": {"height_A": 1.26, "neighbours_A": {"Co": [2.54, 2.55, 2.58, 2.81, 3.13], "Si": [2.59, 2.62, 2.62, 2.7, 2.92, 3.17]}, "next_atom_beyond_those_A": 3.33, "Voronoi_volume_A3": 15.6, "from_the_nearest_Si_site_A": 0.39, "moment_muB": -0.0}, "emptiest_Si_site_before_it_was_emptied": {"height_A": 0.04, "neighbours_A": {"Co": [2.27, 2.31, 2.35, 2.37], "Si": [2.57, 2.68, 2.72, 2.77, 2.8, 2.85]}, "next_atom_beyond_those_A": 3.5, "Voronoi_volume_A3": 14.7}, "nearest_atom_to_that_site_now_A": 2.4, "Ag_to_that_A": 3.31, "over_the_lowest_form_eV": {"r²SCAN": 2.11}}], "main_hops": [{"hop": 1, "between_forms": ["one that isn't listed", "one that isn't listed"], "atoms_that_move_A": [["Ag", 3.43]], "Ag_at_the_top": {"height_A": 0.51, "neighbours_A": {"Co": [2.54, 2.75, 3.0], "Si": [2.55, 2.63, 2.65, 2.73, 2.86, 3.07, 3.09]}, "next_atom_beyond_those_A": 3.21, "Voronoi_volume_A3": 17.5, "moment_muB": 0.0}, "top_over_the_lowest_form_eV": {"r²SCAN": 2.65}}, {"hop": 2, "between_forms": ["D", "E"], "atoms_that_move_A": [["Si", 2.59], ["Ag", 2.23]], "Ag_at_the_top": {"height_A": 1.33, "neighbours_A": {"Co": [2.53, 2.58, 2.62, 2.71, 3.18], "Si": [2.57, 2.6, 2.6, 2.69, 2.97, 3.02]}, "next_atom_beyond_those_A": 3.41, "Voronoi_volume_A3": 15.4, "moment_muB": -0.0}, "top_over_its_two_ends_eV": {"r²SCAN": [0.67, 0.67]}, "top_over_the_lowest_form_eV": {"r²SCAN": 2.78}}, {"hop": 3, "between_forms": ["B", "C"], "atoms_that_move_A": [["Si", 2.5]], "Si_at_the_top": {"height_A": 1.66, "neighbours_A": {"Co": [2.16, 2.21], "Si": [2.46]}, "next_atom_beyond_those_A": 2.76, "Voronoi_volume_A3": 17.1, "moment_muB": -0.0}, "top_over_its_two_ends_eV": {"r²SCAN": [0.88, 0.86]}, "top_over_the_lowest_form_eV": {"r²SCAN": 2.79}}], "lowest_route_along_[1-10]": {"hops_in_a_repeat": 34, "repeat_A": {"[1-10]": 5.64, "[33-2]": 6.23}, "highest_hop": 3, "migration_barrier_eV": {"r²SCAN": 2.79, "PBEsol": 2.83, "RPBE": 2.42}}, "lowest_route_along_[33-2]": {"hops_in_a_repeat": 34, "repeat_A": {"[1-10]": 5.64, "[33-2]": 6.23}, "highest_hop": 3, "migration_barrier_eV": {"r²SCAN": 2.79, "PBEsol": 2.83, "RPBE": 2.42}}}], "result": {"in the perfect crystal": {"migration_barrier_eV": {"r²SCAN": 1.79, "PBEsol": 1.51, "RPBE": 1.49}}, "along [1-10]": {"migration_barrier_eV": {"r²SCAN": 2.79, "PBEsol": 2.83, "RPBE": 2.42}}, "along [33-2]": {"migration_barrier_eV": {"r²SCAN": 2.79, "PBEsol": 2.83, "RPBE": 2.42}}, "segregation_energy_eV_negative_if_bound": {"r²SCAN": -2.83, "PBEsol": -2.8, "RPBE": -2.43}, "easiest_top_over_the_lowest_state_in_the_perfect_crystal_eV": {"r²SCAN": -0.04, "PBEsol": 0.03, "RPBE": -0.01}, "easiest_direction_less_the_perfect_crystal_eV": {"r²SCAN": 1.0, "PBEsol": 1.32, "RPBE": 0.92}, "agreement": "The methods agree on the sign. In r²SCAN, PBEsol and RPBE the migration barrier is higher along the boundary. They span 0.40 eV, or 30% of the largest.", "with_the_segregation_energy_counted": {"about": "That difference plus the segregation energy is the change in the activation energy of the flux that this defect carries, while it's dilute and in equilibrium with the perfect crystal. A strongly bound one soon fills its sites, and then gains less. Another defect may carry more.", "easiest_direction_less_the_perfect_crystal_eV": {"r²SCAN": -1.83, "PBEsol": -1.48, "RPBE": -1.51}, "agreement": "The methods agree on the sign. In r²SCAN, PBEsol and RPBE that flux has a lower activation energy along the boundary. They span 0.35 eV, or 19% of the largest."}, "log10_rates": {"about": "The common logarithm of (kT/h) exp(−E/kT), per second, with that migration barrier as E. The prefactor is assumed, and entropies and correlation are left out, so it may be off by a few powers of ten. It's for a defect that is already there.", "at_100_C": {"easiest direction": {"r²SCAN": -24.8, "PBEsol": -25.3, "RPBE": -19.8, "spread": 5.5}, "perfect crystal": {"r²SCAN": -11.3, "PBEsol": -7.5, "RPBE": -7.2, "spread": 4.1}}, "at_400_C": {"easiest direction": {"r²SCAN": -7.7, "PBEsol": -8.0, "RPBE": -5.0, "spread": 3.0}, "perfect crystal": {"r²SCAN": -0.3, "PBEsol": 1.8, "RPBE": 2.0, "spread": 2.3}}}}, "structures": {"of": "Ag in place of Si, with one Si vacancy, at the boundary, relaxed in r²SCAN", "cell_A": [[9.3966, 6.233, 0.0], [-5.638, 6.233, 0.0], [0.0, 0.0, 24.167]], "boundary_at_z_A": 12.08, "symbols": "Co Co Co Co Co Co Si Si Si Si Si Si Si Si Si Si Si Si Si Si Si Si Si Si Si Si Co Co Co Co Co Co Co Co Co Co Co Co Co Co Co Co Co Co Co Co Co Co Co Co Co Co Co Co Co Co Co Co Co Co Co Co Co Co Co Co Co Co Co Co Co Co Co Co Co Co Co Co Co Co Si Si Si Si Si Si Si Si Si Si Si Si Si Si Si Si Si Si Si Si Si Si Si Si Si Si Si Si Si Si Si Si Si Si Si Si Si Si Si Si Si Si Si Si Si Si Si Si Si Si Si Si Si Si Si Si Si Si Si Si Si Si Si Si Si Si Si Si Si Si Si Si Si Si Si Si Si Si Si Si Si Si Si Si Si Si Si Si Si Si Si Si Si Si Si Si Si Si Ag", "lowest_form_A": [[7.51, 2.23, 22.85], [1.81, 0.6, 24.09], [5.7, 0.65, 24.14], [9.39, 8.46, 22.85], [3.69, 6.83, 24.09], [7.58, 6.89, 24.14], [5.77, 3.02, 0.04], [1.75, 3.0, 0.04], [3.74, 4.72, 1.1], [7.53, 4.78, 1.14], [3.75, 0.21, 1.38], [7.53, 0.15, 1.49], [1.9, 6.19, 22.57], [3.75, 0.09, 22.69], [7.52, 4.69, 23.04], [3.75, 4.53, 23.04], [7.65, 9.26, 0.04], [3.63, 9.23, 0.04], [5.62, 10.95, 1.1], [9.41, 11.02, 1.14], [5.63, 6.44, 1.38], [9.41, 6.39, 1.49], [3.78, 12.42, 22.57], [5.63, 6.33, 22.69], [9.4, 10.92, 23.04], [5.63, 10.76, 23.04], [5.64, 4.11, 2.04], [1.87, 4.05, 2.06], [3.76, 1.2, 3.46], [7.51, 1.21, 3.49], [3.76, 4.62, 5.27], [7.52, 4.63, 5.29], [1.88, 1.74, 6.74], [5.62, 1.75, 6.78], [5.63, 5.16, 8.52], [1.87, 5.17, 8.54], [7.52, 2.32, 9.99], [3.7, 2.3, 10.04], [1.88, 4.04, 10.8], [7.58, 5.6, 12.0], [3.72, 5.64, 12.05], [3.68, 2.16, 14.07], [7.5, 2.19, 14.13], [5.63, 5.02, 15.52], [1.87, 5.05, 15.56], [5.62, 1.62, 17.31], [1.88, 1.61, 17.35], [7.52, 4.5, 18.79], [3.76, 4.48, 18.84], [3.76, 1.06, 20.59], [7.51, 1.07, 20.58], [1.85, 3.91, 22.08], [5.66, 3.96, 22.09], [7.52, 10.34, 2.04], [3.75, 10.28, 2.06], [5.64, 7.44, 3.46], [9.39, 7.44, 3.49], [5.64, 10.86, 5.27], [9.39, 10.86, 5.29], [3.76, 7.97, 6.73], [7.53, 7.98, 6.79], [7.5, 11.41, 8.55], [3.79, 11.4, 8.57], [9.44, 8.57, 10.04], [5.62, 8.45, 10.0], [3.74, 10.16, 10.77], [9.45, 11.91, 12.01], [5.6, 11.55, 12.06], [5.66, 8.3, 14.13], [9.46, 8.44, 14.07], [7.5, 11.28, 15.5], [3.79, 11.27, 15.53], [7.54, 7.86, 17.3], [3.76, 7.85, 17.34], [9.39, 10.73, 18.79], [5.64, 10.72, 18.84], [5.64, 7.29, 20.58], [9.39, 7.3, 20.59], [3.73, 10.14, 22.08], [7.54, 10.19, 22.09], [5.64, 1.8, 2.29], [1.88, 1.76, 2.3], [3.77, 3.49, 3.28], [7.51, 3.49, 3.3], [1.87, 5.18, 4.06], [5.64, 5.19, 4.07], [1.88, 0.64, 4.74], [5.63, 0.65, 4.76], [3.76, 2.32, 5.56], [7.5, 2.32, 5.57], [1.88, 4.04, 6.47], [5.63, 4.05, 6.46], [3.74, 5.72, 7.27], [7.54, 5.73, 7.3], [7.51, 1.18, 7.96], [3.73, 1.19, 8.0], [1.88, 2.83, 8.74], [5.59, 2.88, 8.76], [7.46, 4.63, 9.71], [3.82, 4.6, 9.71], [7.48, 0.06, 10.51], [5.65, 6.13, 10.62], [5.61, 1.7, 10.95], [3.75, 3.31, 12.09], [7.59, 3.23, 12.11], [5.6, 1.53, 13.19], [5.66, 6.02, 13.44], [1.86, 6.1, 13.56], [3.74, 4.46, 14.35], [7.54, 4.5, 14.33], [5.58, 2.75, 15.34], [1.88, 2.75, 15.34], [7.51, 1.06, 16.13], [3.73, 1.06, 16.09], [7.53, 5.6, 16.77], [3.76, 5.59, 16.82], [5.63, 3.92, 17.62], [1.88, 3.92, 17.61], [7.51, 2.19, 18.5], [3.76, 2.19, 18.52], [5.64, 0.51, 19.32], [1.87, 0.5, 19.33], [1.87, 5.05, 20.02], [5.65, 5.05, 20.03], [7.51, 3.39, 20.75], [3.76, 3.35, 20.82], [1.95, 1.62, 21.76], [5.56, 1.65, 21.78], [7.52, 8.03, 2.29], [3.76, 8.0, 2.3], [5.65, 9.72, 3.29], [9.38, 9.72, 3.3], [3.76, 11.42, 4.06], [7.52, 11.42, 4.07], [3.76, 6.87, 4.73], [7.52, 6.89, 4.76], [5.65, 8.55, 5.56], [9.39, 8.55, 5.57], [3.76, 10.29, 6.46], [7.51, 10.29, 6.47], [5.64, 11.96, 7.28], [9.39, 11.96, 7.29], [9.42, 7.41, 8.01], [5.63, 7.4, 7.94], [3.77, 9.07, 8.69], [7.54, 9.11, 8.77], [9.31, 10.87, 9.74], [5.73, 10.78, 9.76], [9.53, 6.28, 10.63], [7.44, 12.42, 10.67], [3.75, 7.77, 10.94], [7.55, 7.87, 10.94], [5.59, 9.32, 12.11], [9.4, 9.58, 12.09], [7.57, 7.72, 13.18], [3.75, 7.71, 13.23], [7.44, 12.3, 13.4], [3.85, 12.35, 13.5], [5.65, 10.64, 14.31], [9.39, 10.74, 14.33], [7.56, 8.99, 15.32], [3.78, 8.99, 15.36], [9.43, 7.29, 16.08], [5.64, 7.27, 16.15], [9.38, 11.84, 16.78], [5.65, 11.82, 16.81], [7.51, 10.16, 17.6], [3.77, 10.15, 17.62], [9.4, 8.42, 18.5], [5.66, 8.42, 18.51], [7.53, 6.75, 19.31], [3.75, 6.74, 19.33], [3.75, 11.28, 20.03], [7.52, 11.28, 20.03], [9.39, 9.62, 20.75], [5.64, 9.58, 20.81], [3.83, 7.86, 21.76], [7.44, 7.88, 21.78], [1.87, 1.65, 12.06]], "top_of_the_easiest_route_A": [[7.51, 2.23, 22.85], [1.81, 0.6, 24.09], [5.7, 0.65, 24.14], [9.39, 8.46, 22.85], [3.69, 6.83, 24.09], [7.58, 6.89, 24.14], [5.77, 3.02, 0.04], [1.75, 3.0, 0.04], [3.74, 4.72, 1.1], [7.53, 4.78, 1.14], [3.75, 0.21, 1.38], [7.53, 0.15, 1.49], [1.9, 6.19, 22.57], [3.75, 0.09, 22.69], [7.52, 4.69, 23.04], [3.75, 4.53, 23.04], [7.65, 9.26, 0.04], [3.63, 9.23, 0.04], [5.62, 10.95, 1.1], [9.41, 11.02, 1.14], [5.63, 6.44, 1.38], [9.41, 6.39, 1.49], [3.78, 12.42, 22.57], [5.63, 6.33, 22.69], [9.4, 10.92, 23.04], [5.63, 10.76, 23.04], [5.65, 4.11, 2.03], [1.87, 4.05, 2.05], [3.77, 1.21, 3.44], [7.52, 1.22, 3.47], [3.78, 4.64, 5.24], [7.52, 4.65, 5.25], [1.88, 1.75, 6.69], [5.66, 1.78, 6.72], [5.65, 5.22, 8.49], [1.92, 5.18, 8.45], [7.55, 2.39, 9.95], [3.75, 2.24, 9.86], [1.89, 3.98, 10.66], [7.61, 5.69, 12.02], [3.71, 5.85, 11.9], [3.87, 1.73, 14.41], [7.55, 2.24, 14.11], [5.6, 5.02, 15.53], [1.78, 4.94, 15.51], [5.68, 1.62, 17.4], [1.86, 1.58, 17.45], [7.52, 4.5, 18.8], [3.74, 4.49, 18.83], [3.76, 1.06, 20.61], [7.53, 1.07, 20.6], [1.85, 3.91, 22.08], [5.66, 3.96, 22.09], [7.52, 10.34, 2.03], [3.75, 10.28, 2.05], [5.65, 7.45, 3.44], [9.4, 7.45, 3.47], [5.64, 10.87, 5.23], [9.4, 10.88, 5.24], [3.78, 8.0, 6.71], [7.53, 8.01, 6.75], [7.53, 11.43, 8.45], [3.77, 11.43, 8.5], [9.44, 8.59, 9.98], [5.65, 8.58, 9.99], [3.76, 10.24, 10.73], [9.57, 11.89, 11.75], [5.43, 11.9, 11.92], [5.65, 8.42, 14.11], [9.49, 8.46, 14.18], [7.54, 11.33, 15.56], [3.77, 11.29, 15.55], [7.5, 7.86, 17.33], [3.75, 7.81, 17.31], [9.38, 10.72, 18.84], [5.62, 10.7, 18.86], [5.64, 7.28, 20.59], [9.38, 7.29, 20.61], [3.73, 10.14, 22.08], [7.54, 10.19, 22.1], [5.64, 1.8, 2.28], [1.88, 1.77, 2.28], [3.77, 3.49, 3.27], [7.51, 3.5, 3.28], [1.89, 5.2, 4.04], [5.65, 5.21, 4.04], [1.89, 0.65, 4.7], [5.64, 0.66, 4.72], [3.78, 2.33, 5.52], [7.53, 2.34, 5.53], [1.89, 4.06, 6.4], [5.65, 4.08, 6.43], [3.78, 5.75, 7.23], [7.54, 5.76, 7.24], [7.54, 1.21, 7.93], [3.77, 1.19, 7.88], [1.88, 2.86, 8.63], [5.64, 2.92, 8.7], [7.44, 4.67, 9.68], [3.88, 4.58, 9.73], [7.56, 0.1, 10.4], [5.68, 6.23, 10.58], [1.94, 1.6, 10.96], [5.65, 1.66, 10.88], [7.65, 3.29, 12.1], [5.69, 1.49, 13.17], [2.0, 1.36, 13.28], [5.64, 6.08, 13.46], [1.93, 6.07, 13.52], [3.73, 4.22, 14.48], [7.51, 4.51, 14.35], [5.71, 2.73, 15.4], [1.96, 2.64, 15.42], [7.51, 1.01, 16.09], [3.75, 1.0, 16.42], [7.5, 5.6, 16.79], [3.7, 5.55, 16.78], [5.64, 3.93, 17.64], [1.86, 3.89, 17.66], [7.55, 2.19, 18.53], [3.77, 2.2, 18.59], [5.65, 0.5, 19.37], [1.86, 0.48, 19.4], [1.87, 5.05, 20.04], [5.64, 5.05, 20.03], [7.51, 3.39, 20.76], [3.76, 3.36, 20.83], [1.95, 1.62, 21.78], [5.56, 1.65, 21.8], [7.52, 8.03, 2.28], [3.77, 8.0, 2.28], [5.65, 9.72, 3.27], [9.39, 9.73, 3.28], [3.76, 11.43, 4.04], [7.52, 11.44, 4.04], [3.77, 6.89, 4.71], [7.52, 6.9, 4.74], [5.66, 8.56, 5.54], [9.4, 8.57, 5.53], [3.77, 10.31, 6.41], [7.52, 10.3, 6.41], [5.63, 11.98, 7.23], [9.43, 11.99, 7.23], [9.41, 7.44, 7.94], [5.65, 7.45, 7.95], [3.78, 9.12, 8.64], [7.54, 9.16, 8.72], [9.35, 10.86, 9.61], [5.73, 10.88, 9.68], [9.39, 6.34, 10.47], [7.53, 12.39, 10.59], [3.78, 7.88, 10.9], [7.55, 8.01, 10.96], [5.52, 9.52, 12.11], [7.58, 7.84, 13.2], [3.77, 7.74, 13.21], [8.64, 11.7, 13.74], [3.76, 12.38, 13.57], [5.68, 10.75, 14.33], [9.58, 9.54, 12.14], [7.52, 9.03, 15.37], [3.79, 9.01, 15.36], [9.4, 7.3, 16.16], [5.64, 7.28, 16.11], [9.43, 11.83, 16.87], [5.62, 11.8, 16.86], [7.5, 10.16, 17.65], [3.76, 10.13, 17.63], [9.37, 8.42, 18.55], [5.62, 8.4, 18.52], [7.51, 6.74, 19.32], [3.75, 6.74, 19.33], [3.74, 11.28, 20.04], [7.51, 11.28, 20.05], [9.38, 9.61, 20.78], [5.64, 9.57, 20.83], [3.83, 7.86, 21.77], [7.43, 7.88, 21.79], [3.94, 3.26, 12.24]]}, "run_times": ["search for forms and paths on the learned potential PET-MAD, 3 runs (95 to 179 atoms): 22 to 13,350 s each on 16 vCPUs (AMD EPYC 9755, Intel Xeon Platinum 8488C).", "r²SCAN relaxations of forms, paths and saddles in the DFT code, 25 runs (95 to 179 atoms): 11 to 167 s each on one H100.", "force constants on the learned potential PET-MAD, from which DFT's optimiser starts, 21 runs (95 to 179 atoms): 36 to 757 s each on 8 vCPUs (AMD EPYC 9755).", "search for forms and paths on the learned potential PET-MAD, 17 runs (95 to 179 atoms): 1 to 1,083 s each on 8 vCPUs (AMD EPYC 9755).", "r²SCAN single point, with a search for lower electronic states, in the DFT code, 9 runs (179 to 180 atoms): 63 to 94 s each on one H100.", "PBEsol stresses of the perfect crystal, for its lattice, in the DFT code (3 atoms): 6 s on 16 vCPUs (AMD EPYC).", "PBEsol single point, with a search for lower electronic states, in the DFT code, 4 runs (179 to 180 atoms): 23 to 26 s each on one H100.", "RPBE stresses of the perfect crystal, for its lattice, in the DFT code (3 atoms): 6 s on 16 vCPUs (AMD EPYC).", "RPBE single point, with a search for lower electronic states, in the DFT code, 3 runs (179 atoms): 25 to 29 s each on one H100.", "RPBE single point, with a search for lower electronic states, in the DFT code (180 atoms): 26 s on one H200.", "r²SCAN relaxations of forms, paths and saddles in the DFT code, 6 runs (95 atoms): 314 to 549 s each on 8 vCPUs (AMD EPYC 9755).", "r²SCAN single point, with a search for lower electronic states, in the DFT code, 6 runs (95 to 96 atoms): 340 to 1,015 s each on 8 vCPUs (AMD EPYC, AMD EPYC 9755).", "PBEsol single point, with a search for lower electronic states, in the DFT code, 3 runs (95 to 96 atoms): 149 to 271 s each on 8 vCPUs (AMD EPYC, AMD EPYC 9755).", "RPBE single point, with a search for lower electronic states, in the DFT code, 3 runs (95 to 96 atoms): 137 to 428 s each on 8 vCPUs (AMD EPYC, AMD EPYC 9755)."]}